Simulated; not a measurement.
{"series": "Permittivity and gap: perovskite LaMO₃, stress-free", "what_changes": "M", "about": "These values are gathered from the members' own records, and the series may have further members that aren't given here. A pair of members is compared in the methods that have both. The methods disagree on it if two put it in opposite orders, each by more than any stated margin, and it's otherwise too close to tell if one is within that margin. Signs are counted likewise. A percentage is null where the mean size is within the margin. Agreement between methods doesn't show that they're right.", "quantities": [{"quantity": "1000 over the mean static permittivity", "methods_and_checks": ["DFT in VASP at 0 K, in small ordered cells, from structures that the learned potential PET-MAD proposed. Each functional has its own relaxations. A ferroelectric cell's permittivity is that of one frozen domain. So a dopant or strain that makes it more polar can lower it here, and yet raise it at room temperature, by bringing the Curie point nearer. No such permittivity has a check against measurements. Of the checks against measurements that bear on such cells, r²SCAN+rVV10 passed 2 and missed none, as the members' records say."], "members": [{"member": "Al", "note": "Its own record lists a doubt.", "r²SCAN+rVV10": 38.1, "PBEsol": 37.4, "LDA": 39.5}, {"member": "Er", "r²SCAN+rVV10": 29.7, "PBEsol": 26.8, "LDA": 28.7}, {"member": "Ga", "r²SCAN+rVV10": 37.6, "PBEsol": 37.0, "LDA": 38.6}, {"member": "In", "r²SCAN+rVV10": 40.9, "PBEsol": 38.0, "LDA": 40.5}, {"member": "Lu", "r²SCAN+rVV10": 34.4, "PBEsol": 32.3, "LDA": 34.3}, {"member": "Sc", "r²SCAN+rVV10": 33.6, "PBEsol": 31.8, "LDA": 33.6}, {"member": "Y", "note": "Its own record lists a doubt.", "r²SCAN+rVV10": 26.0, "PBEsol": 23.4, "LDA": 26.1}, {"member": "Yb", "r²SCAN+rVV10": 33.2, "PBEsol": 30.6, "LDA": 32.5}], "agreement": {"margin": 0.5, "all methods": {"on_each_member's_sign": {"agree": 8, "disagree": 0}, "on_each_pair's_order": {"agree": 25, "disagree": 0, "too_close_to_tell": 3}}, "PBEsol against r²SCAN+rVV10": {"on_each_member's_sign": {"agree": 8, "disagree": 0}, "on_each_pair's_order": {"agree": 25, "disagree": 0, "too_close_to_tell": 3}, "mean_difference": -2.03, "mean_absolute_difference_as_percent_of_the_mean_size": 5.9, "mean_absolute_difference_in_changes_between_members_as_percent_of_their_mean_size": 18.7}, "LDA against r²SCAN+rVV10": {"on_each_member's_sign": {"agree": 8, "disagree": 0}, "on_each_pair's_order": {"agree": 26, "disagree": 0, "too_close_to_tell": 2}, "mean_difference": 0.0375, "mean_absolute_difference_as_percent_of_the_mean_size": 1.7, "mean_absolute_difference_in_changes_between_members_as_percent_of_their_mean_size": 16.8}}}, {"quantity": "the permittivity between fields of ±1 MV/cm along the most polarisable axis", "methods_and_checks": ["DFT in VASP at 0 K, in small ordered cells, from structures that the learned potential PET-MAD proposed. Each functional has its own relaxations. For such cells it has no check against measurements."], "members": [{"member": "Al", "note": "Its own record lists a doubt.", "r²SCAN+rVV10": 26.4, "PBEsol": 27.0, "LDA": 25.6}, {"member": "Er", "r²SCAN+rVV10": 42.9, "PBEsol": 51.7, "LDA": 46.6}, {"member": "Ga", "r²SCAN+rVV10": 27.2, "PBEsol": 27.6, "LDA": 26.6}, {"member": "In", "r²SCAN+rVV10": 27.5, "PBEsol": 31.2, "LDA": 28.4}, {"member": "Lu", "r²SCAN+rVV10": 32.7, "PBEsol": 36.3, "LDA": 33.9}, {"member": "Sc", "r²SCAN+rVV10": 29.7, "PBEsol": 32.3, "LDA": 30.4}, {"member": "Y", "note": "Its own record lists a doubt.", "r²SCAN+rVV10": 55.0, "PBEsol": 70.4, "LDA": 60.3}, {"member": "Yb", "r²SCAN+rVV10": 34.5, "PBEsol": 39.7, "LDA": 37.1}], "agreement": {"margin": 1.6, "all methods": {"on_each_member's_sign": {"agree": 8, "disagree": 0}, "on_each_pair's_order": {"agree": 24, "disagree": 0, "too_close_to_tell": 4}}, "PBEsol against r²SCAN+rVV10": {"on_each_member's_sign": {"agree": 8, "disagree": 0}, "on_each_pair's_order": {"agree": 24, "disagree": 0, "too_close_to_tell": 4}, "mean_difference": 5.04, "mean_absolute_difference_as_percent_of_the_mean_size": 14.6, "mean_absolute_difference_in_changes_between_members_as_percent_of_their_mean_size": 50.8}, "LDA against r²SCAN+rVV10": {"on_each_member's_sign": {"agree": 8, "disagree": 0}, "on_each_pair's_order": {"agree": 25, "disagree": 0, "too_close_to_tell": 3}, "mean_difference": 1.62, "mean_absolute_difference_as_percent_of_the_mean_size": 5.7, "mean_absolute_difference_in_changes_between_members_as_percent_of_their_mean_size": 23.2}}}, {"quantity": "the gap, in eV", "methods_and_checks": ["DFT in VASP at 0 K, in small ordered cells, from structures that the learned potential PET-MAD proposed. Each functional has its own relaxations, but for the hybrids and any G₀W₀, which are on the r²SCAN+rVV10 structures. Of the checks against measurements that bear on such cells, HSE06 passed 1 and missed none, as the members' records say."], "members": [{"member": "Al", "note": "Its own record lists a doubt.", "r²SCAN+rVV10": 4.19, "PBEsol": 3.73, "LDA": 3.73, "HSE06": 5.15, "dielectric-dependent hybrid": 5.53}, {"member": "Er", "r²SCAN+rVV10": 5.04, "PBEsol": 4.44, "LDA": 4.37, "HSE06": 6.45, "dielectric-dependent hybrid": 6.84}, {"member": "Ga", "r²SCAN+rVV10": 4.38, "PBEsol": 3.65, "LDA": 3.92, "HSE06": 5.5, "dielectric-dependent hybrid": 5.69}, {"member": "In", "r²SCAN+rVV10": 3.53, "PBEsol": 2.89, "LDA": 3.05, "HSE06": 4.4, "dielectric-dependent hybrid": 4.71}, {"member": "Lu", "r²SCAN+rVV10": 5.12, "PBEsol": 4.51, "LDA": 4.44, "HSE06": 6.59, "dielectric-dependent hybrid": 6.97}, {"member": "Sc", "r²SCAN+rVV10": 4.51, "PBEsol": 3.93, "LDA": 3.89, "HSE06": 5.87, "dielectric-dependent hybrid": 6.06}, {"member": "Y", "note": "Its own record lists a doubt.", "r²SCAN+rVV10": 5.0, "PBEsol": 4.4, "LDA": 4.34, "HSE06": 6.41, "dielectric-dependent hybrid": 6.8}, {"member": "Yb", "r²SCAN+rVV10": 5.09, "PBEsol": 4.48, "LDA": 4.41, "HSE06": 6.54, "dielectric-dependent hybrid": 6.93}], "agreement": {"margin": 0.02, "all methods": {"on_each_member's_sign": {"agree": 8, "disagree": 0}, "on_each_pair's_order": {"agree": 26, "disagree": 2}}, "PBEsol against r²SCAN+rVV10": {"on_each_member's_sign": {"agree": 8, "disagree": 0}, "on_each_pair's_order": {"agree": 27, "disagree": 1}, "mean_difference": -0.604, "mean_absolute_difference_as_percent_of_the_mean_size": 13.1, "mean_absolute_difference_in_changes_between_members_as_percent_of_their_mean_size": 12.3}, "LDA against r²SCAN+rVV10": {"on_each_member's_sign": {"agree": 8, "disagree": 0}, "on_each_pair's_order": {"agree": 27, "disagree": 1}, "mean_difference": -0.589, "mean_absolute_difference_as_percent_of_the_mean_size": 12.8, "mean_absolute_difference_in_changes_between_members_as_percent_of_their_mean_size": 18.0}, "HSE06 against r²SCAN+rVV10": {"on_each_member's_sign": {"agree": 8, "disagree": 0}, "on_each_pair's_order": {"agree": 28, "disagree": 0}, "mean_difference": 1.26, "mean_absolute_difference_as_percent_of_the_mean_size": 27.3, "mean_absolute_difference_in_changes_between_members_as_percent_of_their_mean_size": 41.8}, "dielectric-dependent hybrid against r²SCAN+rVV10": {"on_each_member's_sign": {"agree": 8, "disagree": 0}, "on_each_pair's_order": {"agree": 28, "disagree": 0}, "mean_difference": 1.58, "mean_absolute_difference_as_percent_of_the_mean_size": 34.4, "mean_absolute_difference_in_changes_between_members_as_percent_of_their_mean_size": 49.6}}}]}